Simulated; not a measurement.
{"formula": "Mg5Au2", "space_group": "Ibam", "property": "electric field gradients and quadrupole couplings", "method": {"name": "r²SCAN", "program": "dft", "known_error": "These runs use's own PAW data, which differ from the ground state's."}, "notes": ["The gradients are for atoms at rest. Vzz is the tensor's principal value of largest size. A coupling is the size of eQVzz/h, for the isotope's tabulated quadrupole moment Q (Stone, IAEA, INDC(NDS)-0833, 2021). A site's number counts its element's sites in the structure's order.", "Spin–orbit coupling is left out, which can move the gradients at and beside Au. In our tests it moved some heavy elements' by next to nothing, and Bi's in Bi₂Se₃ by over half."], "caution": "Some of these results are doubtful; see the notes after them.", "structure": {"cell": {"a": 6.917, "b": 13.287, "c": 5.922}, "sites": [["Mg", "4a", 0, 0, 0.25], ["Mg", "8g", 0, 0.2337, 0.25], ["Mg", "8j", 0.1535, 0.4168, 0], ["Au", "8j", 0.2358, 0.623, 0]], "relaxed_in": "r²SCAN", "starting_structure": "a calculated one from the Alexandria database"}, "values": {"sites": {"Mg1": {"Vzz_1e21_V_per_m2": -0.36, "asymmetry": 0.69, "isotope": "25Mg", "quadrupole_coupling_size_MHz": 1.74, "highest_NQR_line_MHz": 0.485}, "Mg2": {"Vzz_1e21_V_per_m2": 0.66, "asymmetry": 0.63, "isotope": "25Mg", "quadrupole_coupling_size_MHz": 3.17, "highest_NQR_line_MHz": 0.892}, "Mg3": {"Vzz_1e21_V_per_m2": -1.35, "asymmetry": 0.42, "isotope": "25Mg", "quadrupole_coupling_size_MHz": 6.48, "highest_NQR_line_MHz": 1.88}, "Au": {"Vzz_1e21_V_per_m2": -6.88, "asymmetry": 0.05, "Vzz_axis": "at 37° to its shortest bond (to Mg)", "isotope": "197Au", "quadrupole_coupling_size_MHz": 91.0, "highest_NQR_line_MHz": 45.5}}}, "ground_state": {"method": "r²SCAN", "program": "dft", "energy_above_hull_meV_per_atom": 14, "magnetic_order": "none"}, "notes_on_the_results": {"notes": ["At Au, a coarser mesh of k-points changes the gradient by 17%.", "Among the atoms of Au, Vzz lies along 2 different directions.", "By Löwdin's projections in the DFT code, Au's d orbitals hold 9.83 electrons, and dxy + dx²−y² − (dxz + dyz)/2 − dz² is +0.01, with z along the axis of Vzz. These counts move charge from anions to cations, so they compare only between sites with like neighbours, and to about 0.03 electron. A positive imbalance makes Vzz more positive, but uneven p orbitals, which aren't counted, often outweigh it.", "The gradient at Au is less sure than the known error says. Those of linear gold(I) were 11 to 38% too small, and those of square-planar gold(III) up to 1.9 mm/s off, most of all where the measured one is near zero.", "At Mg1, Mg2 and Mg3, a coarser mesh of k-points may change the gradient by up to a quarter, or by 0.04 × 10²¹ V/m² where it is small."]}, "run_times": {"this_property": ["r²SCAN single point with electric field gradients (14 atoms, 768 k-points): 62 s on 4 vCPUs (Intel Xeon).", "r²SCAN single point with electric field gradients on a coarser k-mesh as a check (14 atoms, 320 k-points): 35 s on 4 vCPUs (Intel Xeon).", "r²SCAN single point (14 atoms, 320 k-points): 16 s on 16 vCPUs (AMD EPYC).", "Together these used 11 vCPU-minutes."]}}